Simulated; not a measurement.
{"series": "Capture at the (+4/+3) level of Os on a cation's site, in several hosts", "what_changes": "the host", "about": "These values are gathered from the members' own records, and the series may have further members that aren't given here. A pair of members is compared in the methods that have both. The methods disagree on it if two put it in opposite orders, each by more than any stated margin, and it's otherwise too close to tell if one is within that margin. Signs are counted likewise. A percentage is null where the mean size is within the margin. Agreement between methods doesn't show that they're right.", "quantities": [{"quantity": "the level above the valence band, in eV", "methods_and_checks": ["DFT, in supercells of 120 to 224 sites, with the screened hybrid HSE06, r²SCAN with 1/ε∞ of exact exchange (DD-r²SCAN), the middle-range hybrid HISS and plain r²SCAN. Each has its own band edges and its own curves, along the line between the two charges' minima. A small v is a vacancy. HSE06's levels passed their lab check, missing 55 measured ones, mostly in Si, Ge and GaN, by 0.13 eV on average (10% of the gap), while HISS's and r²SCAN's failed it. HSE06's differences within a host missed by 0.14 eV, nearly their own mean size, its only three in oxides were about 0.4 eV too shallow, and no gate oxide or silicon nitride was checked."], "members": [{"member": "Os_Ti in tetragonal SrTiO₃", "note": "Its own record has further notes.", "HSE06": 0.74, "DD-r²SCAN": 0.83, "HISS": 0.77, "r²SCAN": 0.44}, {"member": "Os_Ti in rutile TiO₂", "note": "Its own record has further notes.", "HSE06": 0.7, "DD-r²SCAN": 0.75, "HISS": 0.78, "r²SCAN": 0.35}], "agreement": {"margin": 0.03, "all methods": {"on_each_member's_sign": {"agree": 2, "disagree": 0}, "on_each_pair's_order": {"agree": 0, "disagree": 0, "too_close_to_tell": 1}}, "DD-r²SCAN against HSE06": {"on_each_member's_sign": {"agree": 2, "disagree": 0}, "on_each_pair's_order": {"agree": 1, "disagree": 0}, "mean_difference": 0.07, "mean_absolute_difference_as_percent_of_the_mean_size": 9.7, "mean_absolute_difference_in_changes_between_members_as_percent_of_their_mean_size": 100.0}, "HISS against HSE06": {"on_each_member's_sign": {"agree": 2, "disagree": 0}, "on_each_pair's_order": {"agree": 0, "disagree": 0, "too_close_to_tell": 1}, "mean_difference": 0.055, "mean_absolute_difference_as_percent_of_the_mean_size": 7.6, "mean_absolute_difference_in_changes_between_members_as_percent_of_their_mean_size": 125.0}, "r²SCAN against HSE06": {"on_each_member's_sign": {"agree": 2, "disagree": 0}, "on_each_pair's_order": {"agree": 1, "disagree": 0}, "mean_difference": -0.325, "mean_absolute_difference_as_percent_of_the_mean_size": 45.1, "mean_absolute_difference_in_changes_between_members_as_percent_of_their_mean_size": 125.0}}}, {"quantity": "the mean of the two charges' relaxation energies, in eV", "methods_and_checks": ["DFT, in supercells of 120 to 224 sites, with the screened hybrid HSE06, r²SCAN with 1/ε∞ of exact exchange (DD-r²SCAN), the middle-range hybrid HISS and plain r²SCAN. Each has its own band edges and its own curves, along the line between the two charges' minima. A small v is a vacancy. These missed their lab check: 20 in HSE06, mostly in GaN, were too large by 0.17 eV on average (53% of their mean), as an offset and not a factor, though changes within a host were good to 28%."], "members": [{"member": "Os_Ti in tetragonal SrTiO₃", "note": "Its own record has further notes. HSE06's rests on an extended curve.", "HSE06": 0.78, "DD-r²SCAN": 0.77, "HISS": 0.87, "r²SCAN": 0.64}, {"member": "Os_Ti in rutile TiO₂", "note": "Its own record has further notes.", "HSE06": 0.82, "DD-r²SCAN": 0.79, "HISS": 0.92, "r²SCAN": 0.67}], "agreement": {"margin": 0.03, "all methods": {"on_each_member's_sign": {"agree": 2, "disagree": 0}, "on_each_pair's_order": {"agree": 0, "disagree": 0, "too_close_to_tell": 1}}, "DD-r²SCAN against HSE06": {"on_each_member's_sign": {"agree": 2, "disagree": 0}, "on_each_pair's_order": {"agree": 0, "disagree": 0, "too_close_to_tell": 1}, "mean_difference": -0.02, "mean_absolute_difference_as_percent_of_the_mean_size": 2.5, "mean_absolute_difference_in_changes_between_members_as_percent_of_their_mean_size": 50.0}, "HISS against HSE06": {"on_each_member's_sign": {"agree": 2, "disagree": 0}, "on_each_pair's_order": {"agree": 1, "disagree": 0}, "mean_difference": 0.095, "mean_absolute_difference_as_percent_of_the_mean_size": 11.9, "mean_absolute_difference_in_changes_between_members_as_percent_of_their_mean_size": 25.0}, "r²SCAN against HSE06": {"on_each_member's_sign": {"agree": 2, "disagree": 0}, "on_each_pair's_order": {"agree": 0, "disagree": 0, "too_close_to_tell": 1}, "mean_difference": -0.145, "mean_absolute_difference_as_percent_of_the_mean_size": 18.1, "mean_absolute_difference_in_changes_between_members_as_percent_of_their_mean_size": 25.0}}}, {"quantity": "the classical barrier to capturing an electron, in eV, where the level is in the gap and the curves give one under 2.5", "methods_and_checks": ["DFT, in supercells of 120 to 224 sites, with the screened hybrid HSE06, r²SCAN with 1/ε∞ of exact exchange (DD-r²SCAN), the middle-range hybrid HISS and plain r²SCAN. Each has its own band edges and its own curves, along the line between the two charges' minima. A small v is a vacancy. These missed their lab check: half of 16 in HSE06 were 0.12 to 2.3 eV where the measured activation energy is under 0.09, so a high one doesn't show that the real capture is slow."], "members": [{"member": "Os_Ti in tetragonal SrTiO₃", "note": "Its own record has further notes. HSE06's, DD-r²SCAN's, HISS's and r²SCAN's rest on an extended curve."}, {"member": "Os_Ti in rutile TiO₂", "note": "Its own record has further notes. HSE06's, DD-r²SCAN's and r²SCAN's rest on an extended curve."}]}, {"quantity": "the classical barrier to capturing a hole, in eV, where the level is in the gap and the curves give one under 2.5", "methods_and_checks": ["DFT, in supercells of 120 to 224 sites, with the screened hybrid HSE06, r²SCAN with 1/ε∞ of exact exchange (DD-r²SCAN), the middle-range hybrid HISS and plain r²SCAN. Each has its own band edges and its own curves, along the line between the two charges' minima. A small v is a vacancy. These missed their lab check: half of 16 in HSE06 were 0.12 to 2.3 eV where the measured activation energy is under 0.09, so a high one doesn't show that the real capture is slow."], "members": [{"member": "Os_Ti in tetragonal SrTiO₃", "note": "Its own record has further notes.", "HSE06": 0.0, "DD-r²SCAN": 0.0, "HISS": 0.0, "r²SCAN": 0.01}, {"member": "Os_Ti in rutile TiO₂", "note": "Its own record has further notes.", "HSE06": 0.0, "DD-r²SCAN": 0.0, "HISS": 0.01, "r²SCAN": 0.04}], "agreement": {"margin": 0.03, "all methods": {"on_each_member's_sign": {"agree": 0, "disagree": 0, "too_close_to_tell": 2}, "on_each_pair's_order": {"agree": 0, "disagree": 0, "too_close_to_tell": 1}}, "DD-r²SCAN against HSE06": {"on_each_member's_sign": {"agree": 0, "disagree": 0, "too_close_to_tell": 2}, "on_each_pair's_order": {"agree": 0, "disagree": 0, "too_close_to_tell": 1}, "mean_difference": 0.0, "mean_absolute_difference_as_percent_of_the_mean_size": null, "mean_absolute_difference_in_changes_between_members_as_percent_of_their_mean_size": null}, "HISS against HSE06": {"on_each_member's_sign": {"agree": 0, "disagree": 0, "too_close_to_tell": 2}, "on_each_pair's_order": {"agree": 0, "disagree": 0, "too_close_to_tell": 1}, "mean_difference": 0.005, "mean_absolute_difference_as_percent_of_the_mean_size": null, "mean_absolute_difference_in_changes_between_members_as_percent_of_their_mean_size": null}, "r²SCAN against HSE06": {"on_each_member's_sign": {"agree": 0, "disagree": 0, "too_close_to_tell": 2}, "on_each_pair's_order": {"agree": 0, "disagree": 0, "too_close_to_tell": 1}, "mean_difference": 0.025, "mean_absolute_difference_as_percent_of_the_mean_size": null, "mean_absolute_difference_in_changes_between_members_as_percent_of_their_mean_size": null}}}]}